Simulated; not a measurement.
{"title": "The resistivity that dilute Cu adds to TiSi", "method": "Plane-wave PAW DFT in our DFT code, at 570 eV with a Fermi–Dirac smearing of 0.1 eV. In a small cell of 64 sites, r²SCAN relaxed each defect from one or more shaken starts with no symmetry, and the lowest end was searched for lower electronic and magnetic states in each functional but LAK, which is run without spin, and only where r²SCAN finds no moment. A moment that gains under 0.01 eV is dropped. That form, and up to two within 0.2 eV of it, were then relaxed with their symmetry held in a large cell of 192 sites at the crystal's own lattice, which chose between them. The resistivity is that of a lone defect in the infinite metal, to all orders in the large cell's self-consistent potential (on 3×3×3 k-points), and is averaged over its equivalent sites and orientations. One at.% is one defect for each 100 of the crystal's atoms. PBEsol, RPBE and LAK take the same structure, scaled to their own volume of the crystal. It's the cold, dilute limit, with no phonons, clusters or Kondo effect, and with no spin–orbit coupling unless that is named.", "our tests": "In our r²SCAN tests on about ten symmetric defects in six good metals, a denser mesh or a smearing of 0.04 eV changed the resistivity by at most 2%, and a cell of half the size by at most 4% (or 5% for one very weak scatterer). On 28 impurities' places, about twice as many fresh starts of the same kinds found nothing lower by more than about 0.01 eV, but other kinds of start often did. The functionals' spread is no bound on the error. Where H, B, C, N, O, F, P, S, Cl or Ar stands for a host atom, it was also searched from farther off that site. That found a lower form or pair at about one site in five, as their records say. Other guests had that search only in a few roomy hosts. About 600 of the searched sites also had a wider search in VASP, which led to a still lower form or pair at about 4% of them, so some of the rest probably have one too.", "lab check": "This method passed its lab check on elemental metals. The main method differed from the measured residual resistivities of 67 solutes and vacancies, in 12 elemental metals, by 30% on average, where our limit for passing is 35%. The 6 vacancies were off by a factor of 1.6 on average (5 too high), and the 12 solutes in cobalt by a factor of 1.6 on average (11 too low). The worst was a magnetic solute, too low by a factor of 4.9 in r²SCAN, but within a quarter in three other functionals. The main method differed from 6 less certain values, among them Ru's only two, by a factor of 2.3 on average. We found no measurement for Rh, Ir or a compound.", "host": {"formula": "TiSi", "structure": "FeB type", "space group": "Pnma (62)", "a, b and c in r²SCAN, Å": [6.508, 3.631, 4.991]}, "defects": [{"defect": "Cu on the Ti site", "the added resistivity in the dilute limit, in µΩ·cm per at.%, as a mean over directions": {"r²SCAN": 120.0, "PBEsol": 111.0, "RPBE": 114.0, "LAK": 122.0}, "the methods' range, as % of their mean": 9, "that resistivity along each axis, in r²SCAN": {"a": 128.0, "b": 115.0, "c": 117.0}, "that resistivity from the small cell, in r²SCAN": {"relaxed": 123.0, "with the host's atoms left on their sites": 123.0}, "the relaxed defect, in r²SCAN": {"nearest atoms' distances from it, Å (and those of their sites in the perfect crystal)": ["1 Si at 2.41 (2.39)", "2 Si at 2.54 (2.58)", "2 Si at 2.61 (2.66)", "1 Si at 2.80 (2.79)", "1 Si at 2.83 (2.82)"], "largest move of a host atom, Å": 0.05, "distance from the site's middle, Å": 0.18, "swelling of the crystal at a fixed number of sites, Å³, from the stress": -0.7, "Bader charge, e": 0.08, "host atoms' median Bader charges, e": {"Ti": 1.26, "Si": -1.26}}, "search": {"starts": 1}, "doubts": ["Some of these results are doubtful; see the notes after them."], "notes_on_the_results": {"doubts": ["Defects add very much in this crystal, as they do in semimetals. The value is only the slope at vanishing concentration, with the pure, cold crystal's Fermi level. A whole at.% would shift and blur the bands, and may add far less, as it may at room temperature."]}}, {"defect": "Cu on the Si site", "the added resistivity in the dilute limit, in µΩ·cm per at.%, as a mean over directions": {"r²SCAN": 57.4, "PBEsol": 53.9, "RPBE": 55.7, "LAK": 58.5}, "the methods' range, as % of their mean": 8, "that resistivity along each axis, in r²SCAN": {"a": 60.5, "b": 60.1, "c": 51.5}, "that resistivity from the small cell, in r²SCAN": {"relaxed": 68.8, "with the host's atoms left on their sites": 72.4}, "the relaxed defect, in r²SCAN": {"nearest atoms' distances from it, Å (and those of their sites in the perfect crystal)": ["2 Si at 2.30 (2.36)", "2 Ti at 2.59 (2.57)", "2 Ti at 2.62 (2.60)", "1 Ti at 2.62 (2.61)", "1 Ti at 2.74 (2.69)", "1 Ti at 2.75 (2.71)"], "largest move of a host atom, Å": 0.07, "swelling of the crystal at a fixed number of sites, Å³, from the stress": 1.1, "Bader charge, e": -1.19, "host atoms' median Bader charges, e": {"Ti": 1.26, "Si": -1.26}}, "search": {"starts": 1}, "doubts": ["Some of these results are doubtful; see the notes after them."], "notes_on_the_results": {"doubts": ["Defects add very much in this crystal, as they do in semimetals. The value is only the slope at vanishing concentration, with the pure, cold crystal's Fermi level. A whole at.% would shift and blur the bands, and may add far less, as it may at room temperature.", "The small cell's value is 20% higher, so the large one's may not have converged."]}}], "where it sits": {"about": "Each place's energy over the lowest one's, in eV, with any host atom that it replaces returned to the crystal. Vibrations are left out, and this doesn't say how much dissolves. The energies depend on the host's chemical potentials, and are given at the two outer bounds, where one of its own point defects costs nothing. A compound that forms a second phase first can stop an eV or more short of either. A functional is left out if those defects lack it, or if in it they would form by themselves. A place that is lowest at both bounds is lowest at any composition, and otherwise these don't settle it.", "at the bound that is rich in Ti": {"on the Ti site": {"r²SCAN": 4.58, "PBEsol": 4.44, "RPBE": 4.21}, "on the Si site": {"r²SCAN": 0.0, "PBEsol": 0.0, "RPBE": 0.0}}, "at the bound that is rich in Si": {"on the Ti site": {"r²SCAN": 0.0, "PBEsol": 0.0, "RPBE": 0.0}, "on the Si site": {"r²SCAN": 2.44, "PBEsol": 2.23, "RPBE": 2.19}}, "halfway between those": {"on the Ti site": {"r²SCAN": 1.07, "PBEsol": 1.11, "RPBE": 1.01}, "on the Si site": {"r²SCAN": 0.0, "PBEsol": 0.0, "RPBE": 0.0}}}, "series": ["The resistivity of Cu in place of an atom in conductors for wiring (those whose own defects typically add over 60 µΩ·cm per at.%)", "The resistivity of foreign atoms on the Ti site of TiSi", "The resistivity of foreign atoms on the Si site of TiSi"], "structures, in r²SCAN": {"crystal": {"primitive vectors, Å": [[0.0, 3.6313, 0.0], [0.0, 0.0, 4.9906], [6.5078, 0.0, 0.0]], "atoms, Å": ["Ti 4.3989 0.9078 1.8552", "Ti 2.1089 2.7234 3.1354", "Ti 5.3628 2.7234 4.3505", "Ti 1.145 0.9078 0.6401", "Si 3.5399 0.9078 4.2686", "Si 2.9679 2.7234 0.722", "Si 6.2218 2.7234 1.7733", "Si 0.286 0.9078 3.2173"], "supercell, in primitive vectors": [[-3, 2, 0], [3, 2, 0], [0, -2, -2]]}, "Cu on the Ti site": {"place in the crystal, Å": [4.399, 0.908, 1.855], "nearest atoms, from there": ["Cu -0.11 0 0.142", "Si 1.779 1.792 -0.066", "Si 1.779 -1.792 -0.066", "Si -1.394 1.797 -1.111", "Si -1.394 -1.797 -1.111", "Si -0.867 0 2.432", "Si -0.845 0 -2.588", "Si 2.397 0 1.381", "Ti -2.308 1.814 1.287", "Ti -2.308 -1.814 1.287", "Ti 0.959 -1.823 -2.498", "Ti 0.959 1.823 -2.498", "Ti 0.969 1.823 2.503", "Ti 0.969 -1.823 2.503", "Ti -3.268 0 -1.214", "Ti 3.272 0 -1.217", "Ti 0.005 3.646 -0.002", "Ti 0.005 -3.646 -0.002", "Si -4.12 0 1.358", "Si 2.397 0 -3.619", "Si -0.859 3.629 2.404", "Si -0.859 -3.629 2.404", "Si -1.431 -1.814 3.862", "Si -1.431 1.814 3.862", "Si -0.871 -3.63 -2.567", "Si -0.871 3.63 -2.567"]}, "Cu on the Si site": {"place in the crystal, Å": [3.54, 0.908, 4.269], "nearest atoms, from there": ["Cu -0.035 0 0.035", "Si -0.546 -1.772 1.402", "Si -0.546 1.772 1.402", "Ti 0.864 0 -2.427", "Ti 1.836 1.829 0.082", "Ti 1.836 -1.829 0.082", "Ti -1.436 1.833 -1.15", "Ti -1.436 -1.833 -1.15", "Ti 0.868 0 2.621", "Ti -2.433 0 1.384", "Si -3.219 0 -1.043", "Si 3.231 0 -1.041", "Si -0.004 3.626 0.005", "Si -0.004 -3.626 0.005", "Si -0.567 1.814 -3.553", "Si -0.567 -1.814 -3.553", "Si 2.681 -1.814 2.496", "Si 2.681 1.814 2.496", "Si 2.686 1.816 -2.495", "Si 2.686 -1.816 -2.495", "Ti 4.113 0 1.364", "Ti -2.394 0 -3.631", "Ti 0.86 3.625 -2.409", "Ti 0.86 -3.625 -2.409", "Ti -1.428 -1.814 3.848", "Ti -1.428 1.814 3.848"]}}, "run_times": ["r²SCAN relaxation of the perfect crystal in our DFT code (8 atoms): 20 s on 8 vCPUs (AMD EPYC).", "r²SCAN relaxations from several starts, without symmetry, in our DFT code, 2 runs (64 atoms): 531 to 572 s each on 16 vCPUs (Intel Xeon 6975P-C).", "r²SCAN search for lower electronic states in our DFT code, 2 runs (64 atoms): 610 to 933 s each on 16 vCPUs (Intel Xeon).", "PBEsol stresses of the perfect crystal, for its volume, in our DFT code (8 atoms): 35 s on 8 vCPUs (AMD EPYC).", "PBEsol search for lower electronic states in our DFT code, 2 runs (64 atoms): 302 to 413 s each on 16 vCPUs (Intel Xeon 6975P-C).", "RPBE stresses of the perfect crystal, for its volume, in our DFT code (8 atoms): 35 s on 8 vCPUs (AMD EPYC).", "RPBE search for lower electronic states in our DFT code, 2 runs (64 atoms): 310 to 444 s each on 16 vCPUs (AMD EPYC, Intel Xeon).", "r²SCAN relaxation in our DFT code, 2 runs (192 atoms): 560 to 738 s each on 16 vCPUs (AMD EPYC 9755, Intel Xeon 6975P-C).", "r²SCAN residual resistivity in our DFT code, 6 runs (64 to 192 atoms): 243 to 2,151 s each on 16 vCPUs (AMD EPYC, Intel Xeon, Intel Xeon 6975P-C).", "PBEsol residual resistivity in our DFT code, 2 runs (192 atoms): 484 to 631 s each on 16 vCPUs (Intel Xeon 6975P-C).", "RPBE residual resistivity in our DFT code, 2 runs (192 atoms): 649 to 766 s each on 16 vCPUs (Intel Xeon 6975P-C, Intel Xeon Platinum 8375C).", "LAK stresses of the perfect crystal, for its volume, in our DFT code (8 atoms): 43 s on 8 vCPUs (AMD EPYC).", "LAK residual resistivity in our DFT code, 2 runs (192 atoms): 332 to 1,111 s each on 16 vCPUs (AMD EPYC, Intel Xeon).", "r²SCAN single point on the perfect supercell in our DFT code, 2 runs (64 to 192 atoms): 17 to 35 s each on 16 vCPUs (AMD EPYC).", "PBEsol single point on the perfect supercell in our DFT code (192 atoms): 50 s on 16 vCPUs (AMD EPYC).", "RPBE single point on the perfect supercell in our DFT code (192 atoms): 30 s on 16 vCPUs (AMD EPYC).", "r²SCAN stresses of the perfect crystal, for its volume, in our DFT code (8 atoms): 40 s on 8 vCPUs (AMD EPYC)."]}